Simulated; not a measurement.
{"formula": "FrGaSe2", "space_group": "C2/c", "property": "refractive index and optical absorption", "method": {"name": "r²SCAN+rVV10 by independent particles, moved to HSE06's gap, without excitons, local fields, phonons or spin–orbit coupling", "program": "dft", "known_error": "In our tests on 54 crystals with direct gaps over 1.2 eV, it missed the refractive index measured below the gap by 3% on average, while Abbe numbers were about a quarter too high, and absorption near the edge was often only half the measured."}, "notes": ["The onsets share the error of HSE06's gap. In our tests on 150 semiconductors to which it gave 1 to 4 eV, HSE06 missed the measured gap by 0.3 eV on average, and was up to about 1 eV too narrow in ionic ones.", "The remaining notes are on the crystal's structure and ground state.", "Nearly all the compounds of Fr from which the hull is built are copies of like elements' compounds, so a missing competing phase is likelier than usual.", "The gap in r²SCAN+rVV10 is typically 20 to 30% too narrow, by our tests."], "caution": "Some of these results are doubtful; see the notes after them.", "structure": {"cell": {"a": 7.618, "b": 12.754, "c": 6.197, "beta": 113.83}, "sites": [["Fr", "4e", 0, 0.1417, 0.25], ["Ga", "4e", 0, 0.5022, 0.25], ["Se", "8f", 0.1845, 0.3952, 0.0954]], "relaxed_in": "r²SCAN+rVV10", "starting_structure": "a guess, made by putting other elements into another crystal's structure, with its cell estimated from like compounds, by learned potentials and a fit to DFT's volumes"}, "values": {"refractive_index_at_long_wavelengths": 2.14, "electronic_permittivity": 4.59, "refractive_index_at_589_nm": 2.24, "refractive_index_at_589_nm_by_polarisation": {"perpendicular to the bc plane": 2.18, "along b": 2.2, "along c": 2.33}, "birefringence_at_long_wavelengths": 0.138, "birefringence_at_589_nm": 0.154, "abbe_number": 16, "onset_of_direct_absorption_at_1_per_μm_eV": 3.58, "onset_above_band_gap_eV": 0.19, "onset_of_direct_absorption_at_10_per_μm_eV": 4.02, "direct_absorption_at_589_nm_per_μm": 0, "efficiency_of_an_ideal_solar_cell_0.5_μm_thick_by_direct_absorption_percent": 0.9}, "ground_state": {"method": "r²SCAN+rVV10", "program": "dft", "energy_above_hull_meV_per_atom": 0, "magnetic_order": "none"}, "notes_on_the_results": {"notes": ["Every transition is moved up by 0.51 eV, which makes the least direct gap 3.41 eV, as in HSE06. The band gap in HSE06 is 3.39 eV, and without phonons nothing is absorbed between the two.", "The transition across r²SCAN+rVV10's least direct gap, at Γ, is forbidden or nearly so: its Kane energy 2|p|²/m is under 0.01 eV. The first transition at that point whose mean Kane energy is 1 eV or more lies 0.14 eV higher.", "Some polarisation reaches 1 per μm at 3.55 eV, and at 3.72 eV all of them do, a spread of 0.17 eV. The first polarisation lies at 9° from a and the last at 12° from c, 87° apart.", "Up to 10 eV, the mean ε₂, smoothed by 0.1 eV, has peaks of 8.8 at 6.1 eV and 6.1 at 7.9 eV.", "Spin–orbit coupling, which is left out, narrows the least direct gap by 0.09 eV, and may move the onsets by as much."]}, "run_times": {"this_property": ["HSE06 single point with band energies (8 atoms, 36 k-points, bands at 9 k-points): 17 s on 16 vCPUs (Intel Xeon).", "r²SCAN+rVV10 single point with independent-particle optics, 2 runs (8 atoms, 80 k-points): 48 s (1 k-point for the optics, 20 empty bands) and 13 min (48 empty bands, k·p interpolation between the k-points) on 4 vCPUs (Intel Xeon).", "Together these used 59 vCPU-minutes."]}}